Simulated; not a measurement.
{"formula": "AgCdRhF6", "space_group": "P4_2nm", "property": "refractive index and optical absorption", "method": {"name": "r²SCAN by independent particles, moved to HSE06's gap, without excitons, local fields, phonons or spin–orbit coupling", "program": "dft", "known_error": "In our tests on 54 crystals with direct gaps over 1.2 eV, it missed the refractive index measured below the gap by 3% on average, while Abbe numbers were about a quarter too high, and absorption near the edge was often only half the measured."}, "notes": ["If this gap lies between the filled and the empty d levels of Rh, excitations within that shell can absorb light far below it.", "The onsets share the error of HSE06's gap. In our tests on 13 compounds of Ru, Rh or Os without moments, to which it gave under 2.3 eV, HSE06's gap was always wider than the measured one, by 0.35 eV on average.", "The remaining notes are on the crystal's structure and ground state.", "r²SCAN puts Cu's and Ag's filled d levels too high, so such a compound's gap is typically 1 to 2 eV too narrow, and can close."], "structure": {"cell": {"a": 5.074, "c": 10.223}, "sites": [["Ag", "2a", 0, 0, 0], ["Cd", "2a", 0, 0, 0.3282], ["Rh", "2a", 0, 0, 0.6646], ["F", "4c", 0.176, 0.176, 0.5144], ["F", "4c", 0.1911, 0.1911, 0.8068], ["F", "4c", 0.2227, 0.2227, 0.1725]], "relaxed_in": "r²SCAN", "starting_structure": "a calculated one from the Alexandria database"}, "values": {"refractive_index_at_long_wavelengths": 1.74, "electronic_permittivity": 3.01, "refractive_index_at_589_nm": 1.79, "refractive_index_at_589_nm_by_polarisation": {"across c": 1.79, "along c": 1.8}, "birefringence_at_long_wavelengths": 0.02, "birefringence_at_589_nm": 0.017, "abbe_number": 15, "onset_of_direct_absorption_at_1_per_μm_eV": 3.44, "onset_above_band_gap_eV": 0.14, "onset_of_direct_absorption_at_10_per_μm_eV": 3.78, "direct_absorption_at_589_nm_per_μm": 0, "efficiency_of_an_ideal_solar_cell_0.5_μm_thick_by_direct_absorption_percent": 1.5}, "ground_state": {"method": "r²SCAN", "program": "dft", "energy_above_hull_meV_per_atom": 34, "magnetic_order": "none"}, "notes_on_the_results": {"notes": ["Every transition is moved up by 1.53 eV, which makes the least direct gap 3.34 eV, as in HSE06. The band gap in HSE06 is 3.30 eV, and without phonons nothing is absorbed between the two.", "The transition across r²SCAN's least direct gap, at A, is forbidden or nearly so: its Kane energy 2|p|²/m is under 0.01 eV. No transition at that point up to 3.0 eV higher has a mean Kane energy of 1 eV.", "The polarisations' onsets lie close together: their spread, from where one reaches 1 per μm to where all do, is 0.03 eV.", "Up to 10 eV, the mean ε₂, smoothed by 0.1 eV, has peaks of 3.4 at 4.0 eV and 4.0 at 8.9 eV."]}, "run_times": {"this_property": ["HSE06 single point with band energies (18 atoms, 75 k-points, bands at 7 k-points): 61 s on 16 vCPUs (Intel Xeon).", "r²SCAN single point with independent-particle optics (18 atoms, 64 k-points, 164 bands, k·p interpolation between the k-points): 1.9 min on 4 vCPUs (Intel Xeon).", "r²SCAN single point with independent-particle optics (18 atoms, 64 k-points, 1 k-point for the optics, 37 empty bands): 38 s on 4 vCPUs (Intel Xeon).", "Together these used 27 vCPU-minutes."]}}